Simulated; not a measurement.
{"formula": "CaSe", "space_group": "Fm-3m", "property": "point defect", "of": {"defect": "interstitial Ca"}, "method": {"name": "HSE06 supercell at one k-point, with the atoms held where r²SCAN+rVV10 left them after a search in PBEsol, and corrected for its size", "program": "VASP 6.6.1, with our DFT code for the band gap and the permittivities, and pydefect 0.10.1 for the correction"}, "notes": ["Charges from +2 to 0 were calculated, in a supercell of 54 atoms whose images lie 12.5 Å apart. There, at one mean-value k-point, away from Γ, VASP relaxed four defect structures with PBEsol, and then, with r²SCAN+rVV10, the best at each charge that the defect held. A relaxation stops, often at its first step in the second functional, once it is predicted to gain under 4 meV more in the first or 8 meV in the second, and that gain is counted. One that runs out of steps may have up to 50 meV left. The size correction (after Kumagai and Oba) uses a static permittivity of 10.8.", "Only the nearest neighbours are listed, so longer bonds may be left out.", "The remaining notes are on the crystal's structure and ground state.", "The gap in r²SCAN+rVV10 is typically 20 to 30% too narrow, by our tests."], "caution": "Some of these results are doubtful; see the notes after them.", "structure": {"cell": {"a": 5.908}, "sites": [["Ca", "4a", 0, 0, 0], ["Se", "4b", 0.5, 0.5, 0.5]], "relaxed_in": "r²SCAN+rVV10", "starting_structure": "a measured one from the Crystallography Open Database"}, "values": {"host_band_gap_eV": 2.97, "stable_charges": [2, 1, 0], "further_charges_may_be_stable": true, "transition_levels": [{"charges": "+2/+1", "above_valence_band_eV": 2.79, "below_conduction_band_eV": 0.18, "kind": "shallow donor"}, {"charges": "+1/0", "above_valence_band_eV": 2.92, "below_conduction_band_eV": 0.05, "kind": "shallow donor"}]}, "ground_state": {"method": "r²SCAN+rVV10", "program": "our DFT code", "energy_above_hull_meV_per_atom": 0, "magnetic_order": "none"}, "notes_on_the_results": {"notes": ["VASP then ran HSE06 on two of the defect's structures and on the perfect cell, with the atoms held. Those are the states that were stable in r²SCAN or might become so, and the hybrid hasn't tested any other charge. The valence-band top is the perfect cell's highest level, moved by r²SCAN's step from its k-point to the true top, and the gap of 3.0 eV is HSE06's by our DFT code.", "As the Fermi level rises through the gap, the defect's charge goes from +2 to +1, then 0. (+2/+1) is shallow: no deeper state of its electron was found, and a hydrogen-like model with a calculated band mass of 0.39 free-electron masses binds it by roughly 0.18 eV. (+1/0) is shallow: no deeper state of its electron was found, and a hydrogen-like model with a calculated band mass of 0.39 free-electron masses binds it by roughly 0.046 eV. No negative state was found to be stable in the gap.", "Counting from the valence-band top, the study from r²SCAN+rVV10's energies, in the same gap, has (+2/+1) shallow, about 0.18 eV from the conduction-band bottom by a hydrogen-like model; (+1/0) shallow, about 0.046 eV from the conduction-band bottom by a hydrogen-like model.", "At a charge of +2, it has 4 Se at 2.64 Å and 4 Ca at 2.97 Å.", "In HSE06 some of the charge is in a band at a charge of +1, so that state is left out.", "No run was made at a negative charge, since the search stops where PBEsol shows no level of the defect's own for more electrons, so such a state isn't ruled out.", "These further numbers aren't settled. A state at a charge of +1 isn't counted, since some of the charge is in a band. If it is counted, then by HSE06's own states, at +2 and +1, (+2/+1) lies 0.19 eV below the conduction-band bottom. The energy of so spread an electron depends on the cell. At its one k-point, the perfect crystal's lowest empty level lies 0.49 eV above the conduction-band bottom, and the electron gains up to 0.09 eV by exchange with itself.", "A shallow level's depth isn't the hybrid's own, since the model takes its mass and permittivity from the study in r²SCAN. HSE06 often makes so wide a gap too narrow, by a few tenths of an eV or, in the widest, by over 2 eV, so levels may lie further from one edge or both than is given, and one just inside the true gap may be missed."], "on_the_method": {"known_error": "This sort of defect wasn't checked systematically, but donors' levels deeper than 0.1 eV were 0.3 eV from measured ones on average, and anion vacancies' 0.5 eV."}}, "run_times": {"this_property": ["Our DFT code, r²SCAN single point, 2 runs (2 atoms): 4 s (6×6×6 k-mesh) and 4 s (9×9×9 k-mesh) on 4 vCPUs (AMD EPYC).", "Our DFT code, r²SCAN single point with band energies, 2 runs (2 atoms, 6×6×6 k-mesh): 4 s (bands at 46 k-points) and 4 s (bands at 6 k-points) on 4 vCPUs (AMD EPYC).", "Our DFT code, HSE06 single point (2 atoms, 6×6×6 k-mesh): 4 s on 16 vCPUs (AMD EPYC).", "Our DFT code, r²SCAN single point with band energies (2 atoms, 7×7×7 k-mesh, bands at 4 k-points): 4 s on 4 vCPUs (AMD EPYC).", "Our DFT code, r²SCAN DFPT Γ-point phonons, permittivity and Born charges with their ground state (2 atoms, 6×6×6 k-mesh, further k-points of its own for the field's response): 11 s on 4 vCPUs (AMD EPYC).", "pydefect, finite-size charge corrections, 6 runs: 2 to 3 s each on 4 vCPUs (AMD EPYC), summing to 15 s.", "Its runs, timed or not, include those on the perfect crystal, and the semilocal search for the defect's structures."]}}